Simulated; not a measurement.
{"formula": "MgWFe4", "space_group": "F-43m", "property": "plasma frequency and Fermi velocity", "method": {"name": "r²SCAN", "program": "The DFT code and BoltzTraP2 26.3.1", "known_error": "In our tests on 28 metals, its plasma frequencies missed the measured ones by 13% in the median and were mostly too high, most of all in the magnets Fe and FeSn, at 1.7 and 2.6 times the measured."}, "notes": ["BoltzTraP2 interpolated the bands from 220 irreducible k-points. The sums over the Fermi surface are at 300 K, without spin–orbit coupling. The plasma frequency is Drude's, unscreened. All electrons are taken to have one mean free path λ, which isn't calculated. Correlations that make electrons heavier are left out.", "These are the figures of the magnetic order that is given, and can change much with that order.", "The remaining notes are on the crystal's structure and ground state.", "r²SCAN puts the magnetic metals Cr, Fe and Co too low in energy beside many of their compounds, so one that has been made can seem unstable, most of all where that element is among its competing phases.", "The magnetic orders were compared without spin–orbit coupling, which is strong on W, and can change which is lowest.", "r²SCAN can give a metal moments that are too large, or that the real one lacks, and can choose the wrong order."], "values": {"plasma_frequency_eV": 3.19, "rms_fermi_velocity_1e5_m_per_s": 3.18, "resistivity_times_mean_free_path_1e-16_ohm_m2": 16.3, "spin_polarisation_of_current_percent": 16}, "structure": {"cell": {"a": 6.791}, "sites": [["Mg", "4a", 0, 0, 0], ["W", "4c", 0.25, 0.25, 0.25], ["Fe", "16e", 0.6254, 0.6254, 0.6254]], "relaxed_in": "r²SCAN", "starting_structure": "a calculated one from the Alexandria database"}, "ground_state": {"method": "r²SCAN", "program": "dft", "energy_above_hull_meV_per_atom": 199, "magnetic_order": "ferrimagnetic"}, "notes_on_the_results": {"notes": ["The mean plasma frequency is 2.43 eV for the majority spin and 2.06 eV for the minority spin, which add in squares. In these sums the two spins have 0.32 and 0.19 states per eV and atom, with root-mean-square velocities of 3.06 and 3.36 × 10⁵ m/s. With one relaxation time, the current's spin polarisation is 16%, in favour of the majority spin."]}, "run_times": {"this_property": ["r²SCAN single point with band energies, 2 runs (6 atoms, 10×10×10 k-mesh, spin-polarised): 14 s (bands at 104 k-points) and 16 s (bands at 45 k-points) on 4 vCPUs.", "r²SCAN single point with band energies, 3 runs (6 atoms, 10×10×10 k-mesh, spin-polarised): from 12 s (bands at 220 k-points) to 20 s (bands at 320 k-points) on 16 vCPUs (AMD EPYC), summing to 51 s.", "BoltzTraP2, band interpolation and Boltzmann transport, 3 runs (6 atoms, 8 bands): from 5 s (45 irreducible k-points) to 6 s (220 irreducible k-points) on 4 vCPUs (AMD EPYC), summing to 16 s.", "Together these used 17 vCPU-minutes."]}}